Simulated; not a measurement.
{"formula": "CaNiPd2Ga4", "space_group": "R-3m", "property": "electric field gradients and quadrupole couplings", "method": {"name": "r²SCAN", "program": "dft", "known_error": "In our tests on 74 crystals, 83 quadrupole couplings of various elements lay typically 10% from the measured ones, and within 25% four times in five, though small ones can be far off."}, "caution": "Some of these results are doubtful; see the notes after them.", "structure": {"cell": {"a": 4.189, "c": 26.84}, "sites": [["Ca", "3a", 0, 0, 0], ["Ni", "3b", 0, 0, 0.5], ["Pd", "6c", 0, 0, 0.2348], ["Ga", "6c", 0, 0, 0.1366], ["Ga", "6c", 0, 0, 0.4055]], "relaxed_in": "r²SCAN", "starting_structure": "a calculated one from the Alexandria database"}, "values": {"sites": null}, "ground_state": {"method": "r²SCAN", "program": "dft", "energy_above_hull_meV_per_atom": 99, "magnetic_order": "none"}, "notes_on_the_results": {"notes": ["The gradients are for atoms at rest. Vzz is the tensor's principal value of largest size, in 10²¹ V/m², and η its asymmetry. C_Q is the size of eQVzz/h, for ⁶⁹Ga, which has spin 3/2 and Q = +171 mb (Stone, IAEA, INDC(NDS)-0833, 2021). A site's number counts its element's sites in the structure's order. None is given as a value, since a gradient at Ga didn't settle.", "At Ga1, Vzz = +4.52 along c (towards a neighbouring Pd) and η = 0, so ⁶⁹Ga has C_Q = 18.7 MHz and its NQR line at 9.34 MHz.", "The gradient at Ga2 didn't settle, since its Vzz of about −0.31 changes by 0.10 on a coarser mesh of k-points.", "By Löwdin's projections, Ga1's p orbital along the axis of Vzz holds 0.69 electrons, and the two across it 0.79 each on average. These counts move charge from anions to cations, so they compare only between sites with like neighbours, and to about 0.03 electron. In our tests an imbalance of under 0.2 electron followed the gradient poorly.", "Vzz at other sites: Ca +0.37, Ni −0.01, Pd −0.79. Vzz at Ni is unsure, since it changes much with the k-points.", "At another element's site that isn't called unsure, a coarser mesh of k-points may change the gradient by up to a quarter, or by 0.04 × 10²¹ V/m² where it is small."]}, "run_times": {"this_property": ["r²SCAN single point with electric field gradients (8 atoms, 3,267 k-points): 18 s on 16 vCPUs (AMD EPYC).", "r²SCAN single point with electric field gradients (8 atoms, 1,350 k-points): 37 s on 4 vCPUs (Intel Xeon).", "r²SCAN single point (8 atoms, 722 k-points): 31 s on 4 vCPUs (Intel Xeon).", "Together these used 9.3 vCPU-minutes."]}}